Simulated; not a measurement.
{"series": "Wet etching by H₃PO₄, with 4 further water molecules: Si–OSiH₃, with OH or F on the centre", "what_changes": "the number of F groups on the centre", "about": "These values are gathered from the members' own records, and the series may have further members that aren't given here. A pair of members is compared in the methods that have both. The methods disagree on it if two put it in opposite orders, each by more than any stated margin, and it's otherwise too close to tell if one is within that margin. Signs are counted likewise. A percentage is null where the mean size is within the margin. Agreement between methods doesn't show that they're right.", "quantities": [{"quantity": "the free-energy barrier at 25 °C, in kJ/mol, as the largest rise from the separate reactants, their complex or an intermediate", "methods_and_checks": ["Each cluster is a free molecule, whose name gives the bond that breaks after a dash, or as atoms 1 and 2 of its SMILES, and one step's rate isn't a film's etch rate. The functionals' values are def2-TZVPD single points by PySCF 2.15.1, in SMD water unless another continuum is named, on B3LYP-D4's structures, which a learned potential proposed, and with B3LYP-D4's vibrations. Any CCSD(T) is Psi4 1.11's DLPNO, with MP2's correction to the basis limit and ωB97M-V's solvation. The separate reactants are the cluster alone, and the etchant with its waters, each at 1 mol/L but for water, which is pure. Every method's barrier is along the path whose top is the lowest found by ωB97M-V, though it may start from a minimum beside that path, and every method's highest free energy is on that same path, which needn't be the lowest by the other methods. These calculations missed their check against measurements. ωB97M-V's barriers are 13 kJ/mol (17%) off on average for molecules in water, and order 49 of 53 clearly different pairs rightly, but its differences are about as far off as the measured ones are large. Against films' etch rates it's 27 kJ/mol (30%) off for Si, Ge and their compounds, and 44 (54%) too low for metals' oxides. It orders only 24 of 35 clear pairs of films rightly, and wrongly makes nitride faster than silica in dilute HF, and Ge slower than Si in H₂O₂."], "members": [{"member": "Si(OH)₃–OSiH₃", "note": "Associative.", "ωB97M-V": 72.1, "PBE0-D3(BJ)": 62.1, "r²SCAN-D4": 56.9, "LC-ωPBE-D3(BJ)": 64.7, "ωB97M-V in C-PCM": 75.9}, {"member": "Si(OH)₂F–OSiH₃", "note": "Associative.", "ωB97M-V": 63.7, "PBE0-D3(BJ)": 59.5, "r²SCAN-D4": 56.2, "LC-ωPBE-D3(BJ)": 61.5, "ωB97M-V in C-PCM": 72.4}, {"member": "Si(OH)F₂–OSiH₃", "note": "Associative.", "ωB97M-V": 48.0, "PBE0-D3(BJ)": 49.3, "r²SCAN-D4": 43.9, "LC-ωPBE-D3(BJ)": 50.7, "ωB97M-V in C-PCM": 49.6}, {"member": "SiF₃–OSiH₃", "note": "Associative.", "ωB97M-V": 38.5, "PBE0-D3(BJ)": 46.9, "r²SCAN-D4": 42.1, "LC-ωPBE-D3(BJ)": 39.4, "ωB97M-V in C-PCM": 48.9}], "agreement": {"margin": 4.0, "all methods": {"on_each_member's_sign": {"agree": 4, "disagree": 0}, "on_each_pair's_order": {"agree": 4, "disagree": 0, "too_close_to_tell": 2}}, "PBE0-D3(BJ) against ωB97M-V": {"on_each_member's_sign": {"agree": 4, "disagree": 0}, "on_each_pair's_order": {"agree": 4, "disagree": 0, "too_close_to_tell": 2}, "mean_difference": -1.12, "mean_absolute_difference_as_percent_of_the_mean_size": 10.8, "mean_absolute_difference_in_changes_between_members_as_percent_of_their_mean_size": 52.1}, "r²SCAN-D4 against ωB97M-V": {"on_each_member's_sign": {"agree": 4, "disagree": 0}, "on_each_pair's_order": {"agree": 4, "disagree": 0, "too_close_to_tell": 2}, "mean_difference": -5.8, "mean_absolute_difference_as_percent_of_the_mean_size": 13.7, "mean_absolute_difference_in_changes_between_members_as_percent_of_their_mean_size": 51.3}, "LC-ωPBE-D3(BJ) against ωB97M-V": {"on_each_member's_sign": {"agree": 4, "disagree": 0}, "on_each_pair's_order": {"agree": 5, "disagree": 0, "too_close_to_tell": 1}, "mean_difference": -1.5, "mean_absolute_difference_as_percent_of_the_mean_size": 5.9, "mean_absolute_difference_in_changes_between_members_as_percent_of_their_mean_size": 28.7}, "ωB97M-V in C-PCM against ωB97M-V": {"on_each_member's_sign": {"agree": 4, "disagree": 0}, "on_each_pair's_order": {"agree": 4, "disagree": 0, "too_close_to_tell": 2}, "mean_difference": 6.13, "mean_absolute_difference_as_percent_of_the_mean_size": 11.0, "mean_absolute_difference_in_changes_between_members_as_percent_of_their_mean_size": 26.9}}}, {"quantity": "the path's highest free energy above the separate reactants at 25 °C, in kJ/mol", "methods_and_checks": ["Each cluster is a free molecule, whose name gives the bond that breaks after a dash, or as atoms 1 and 2 of its SMILES, and one step's rate isn't a film's etch rate. The functionals' values are def2-TZVPD single points by PySCF 2.15.1, in SMD water unless another continuum is named, on B3LYP-D4's structures, which a learned potential proposed, and with B3LYP-D4's vibrations. Any CCSD(T) is Psi4 1.11's DLPNO, with MP2's correction to the basis limit and ωB97M-V's solvation. The separate reactants are the cluster alone, and the etchant with its waters, each at 1 mol/L but for water, which is pure. Every method's barrier is along the path whose top is the lowest found by ωB97M-V, though it may start from a minimum beside that path, and every method's highest free energy is on that same path, which needn't be the lowest by the other methods. These calculations missed their check against measurements. ωB97M-V's barriers are 13 kJ/mol (17%) off on average for molecules in water, and order 49 of 53 clearly different pairs rightly, but its differences are about as far off as the measured ones are large. Against films' etch rates it's 27 kJ/mol (30%) off for Si, Ge and their compounds, and 44 (54%) too low for metals' oxides. It orders only 24 of 35 clear pairs of films rightly, and wrongly makes nitride faster than silica in dilute HF, and Ge slower than Si in H₂O₂."], "members": [{"member": "Si(OH)₃–OSiH₃", "ωB97M-V": 72.1, "PBE0-D3(BJ)": 62.1, "r²SCAN-D4": 56.9, "LC-ωPBE-D3(BJ)": 64.7, "ωB97M-V in C-PCM": 75.9}, {"member": "Si(OH)₂F–OSiH₃", "ωB97M-V": 63.7, "PBE0-D3(BJ)": 59.5, "r²SCAN-D4": 56.2, "LC-ωPBE-D3(BJ)": 61.5, "ωB97M-V in C-PCM": 72.4}, {"member": "Si(OH)F₂–OSiH₃", "ωB97M-V": 48.0, "PBE0-D3(BJ)": 49.3, "r²SCAN-D4": 43.9, "LC-ωPBE-D3(BJ)": 50.7, "ωB97M-V in C-PCM": 49.6}, {"member": "SiF₃–OSiH₃", "ωB97M-V": 38.5, "PBE0-D3(BJ)": 46.9, "r²SCAN-D4": 37.1, "LC-ωPBE-D3(BJ)": 38.4, "ωB97M-V in C-PCM": 48.9}], "agreement": {"margin": 4.0, "all methods": {"on_each_member's_sign": {"agree": 4, "disagree": 0}, "on_each_pair's_order": {"agree": 4, "disagree": 0, "too_close_to_tell": 2}}, "PBE0-D3(BJ) against ωB97M-V": {"on_each_member's_sign": {"agree": 4, "disagree": 0}, "on_each_pair's_order": {"agree": 4, "disagree": 0, "too_close_to_tell": 2}, "mean_difference": -1.12, "mean_absolute_difference_as_percent_of_the_mean_size": 10.8, "mean_absolute_difference_in_changes_between_members_as_percent_of_their_mean_size": 52.1}, "r²SCAN-D4 against ωB97M-V": {"on_each_member's_sign": {"agree": 4, "disagree": 0}, "on_each_pair's_order": {"agree": 5, "disagree": 0, "too_close_to_tell": 1}, "mean_difference": -7.05, "mean_absolute_difference_as_percent_of_the_mean_size": 12.7, "mean_absolute_difference_in_changes_between_members_as_percent_of_their_mean_size": 38.5}, "LC-ωPBE-D3(BJ) against ωB97M-V": {"on_each_member's_sign": {"agree": 4, "disagree": 0}, "on_each_pair's_order": {"agree": 5, "disagree": 0, "too_close_to_tell": 1}, "mean_difference": -1.75, "mean_absolute_difference_as_percent_of_the_mean_size": 5.6, "mean_absolute_difference_in_changes_between_members_as_percent_of_their_mean_size": 27.8}, "ωB97M-V in C-PCM against ωB97M-V": {"on_each_member's_sign": {"agree": 4, "disagree": 0}, "on_each_pair's_order": {"agree": 4, "disagree": 0, "too_close_to_tell": 2}, "mean_difference": 6.13, "mean_absolute_difference_as_percent_of_the_mean_size": 11.0, "mean_absolute_difference_in_changes_between_members_as_percent_of_their_mean_size": 26.9}}}, {"quantity": "the free energy of the whole reaction with the neutral reagent, between separate molecules with no explicit water at 25 °C, in kJ/mol", "methods_and_checks": ["Each cluster is a free molecule, whose name gives the bond that breaks after a dash, or as atoms 1 and 2 of its SMILES, and one step's rate isn't a film's etch rate. The functionals' values are def2-TZVPD single points by PySCF 2.15.1, in SMD water unless another continuum is named, on B3LYP-D4's structures, which a learned potential proposed, and with B3LYP-D4's vibrations. Any CCSD(T) is Psi4 1.11's DLPNO, with MP2's correction to the basis limit and ωB97M-V's solvation. The separate reactants are the cluster alone, and the etchant with its waters, each at 1 mol/L but for water, which is pure.", "Against eight measured equilibria, ωB97M-V's net reactions are 28 kJ/mol (109%) too favourable for the four in which HF replaces a borate's OH, and 6 (47%) off on average for the rest."], "members": [{"member": "Si(OH)₃–OSiH₃", "ωB97M-V": 12.1, "PBE0-D3(BJ)": 12.0, "r²SCAN-D4": 12.3, "LC-ωPBE-D3(BJ)": 12.2, "CCSD(T)": 12.9, "ωB97M-V in C-PCM": 11.0}, {"member": "Si(OH)₂F–OSiH₃", "ωB97M-V": 17.0, "PBE0-D3(BJ)": 16.9, "r²SCAN-D4": 16.9, "LC-ωPBE-D3(BJ)": 16.7, "CCSD(T)": 17.7, "ωB97M-V in C-PCM": 18.8}, {"member": "Si(OH)F₂–OSiH₃", "ωB97M-V": 23.0, "PBE0-D3(BJ)": 22.6, "r²SCAN-D4": 22.3, "LC-ωPBE-D3(BJ)": 23.1, "CCSD(T)": 23.3, "ωB97M-V in C-PCM": 24.6}, {"member": "SiF₃–OSiH₃", "ωB97M-V": 25.9, "PBE0-D3(BJ)": 25.7, "r²SCAN-D4": 24.9, "LC-ωPBE-D3(BJ)": 26.6, "CCSD(T)": 26.6, "ωB97M-V in C-PCM": 27.4}], "agreement": {"margin": 4.0, "all methods": {"on_each_member's_sign": {"agree": 4, "disagree": 0}, "on_each_pair's_order": {"agree": 5, "disagree": 0, "too_close_to_tell": 1}}, "PBE0-D3(BJ) against ωB97M-V": {"on_each_member's_sign": {"agree": 4, "disagree": 0}, "on_each_pair's_order": {"agree": 5, "disagree": 0, "too_close_to_tell": 1}, "mean_difference": -0.2, "mean_absolute_difference_as_percent_of_the_mean_size": 1.0, "mean_absolute_difference_in_changes_between_members_as_percent_of_their_mean_size": 2.1}, "r²SCAN-D4 against ωB97M-V": {"on_each_member's_sign": {"agree": 4, "disagree": 0}, "on_each_pair's_order": {"agree": 5, "disagree": 0, "too_close_to_tell": 1}, "mean_difference": -0.4, "mean_absolute_difference_as_percent_of_the_mean_size": 2.6, "mean_absolute_difference_in_changes_between_members_as_percent_of_their_mean_size": 8.9}, "LC-ωPBE-D3(BJ) against ωB97M-V": {"on_each_member's_sign": {"agree": 4, "disagree": 0}, "on_each_pair's_order": {"agree": 5, "disagree": 0, "too_close_to_tell": 1}, "mean_difference": 0.15, "mean_absolute_difference_as_percent_of_the_mean_size": 1.5, "mean_absolute_difference_in_changes_between_members_as_percent_of_their_mean_size": 6.3}, "CCSD(T) against ωB97M-V": {"on_each_member's_sign": {"agree": 4, "disagree": 0}, "on_each_pair's_order": {"agree": 5, "disagree": 0, "too_close_to_tell": 1}, "mean_difference": 0.625, "mean_absolute_difference_as_percent_of_the_mean_size": 3.2, "mean_absolute_difference_in_changes_between_members_as_percent_of_their_mean_size": 3.2}, "ωB97M-V in C-PCM against ωB97M-V": {"on_each_member's_sign": {"agree": 4, "disagree": 0}, "on_each_pair's_order": {"agree": 5, "disagree": 0, "too_close_to_tell": 1}, "mean_difference": 0.95, "mean_absolute_difference_as_percent_of_the_mean_size": 7.7, "mean_absolute_difference_in_changes_between_members_as_percent_of_their_mean_size": 18.6}}}]}